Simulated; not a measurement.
{"formula": "Ca6Mg3Ag", "space_group": "P2_1/m", "property": "electric field gradients and quadrupole couplings", "method": {"name": "r²SCAN", "program": "dft", "known_error": "In our tests on 74 crystals, 83 quadrupole couplings of various elements lay typically 10% from the measured ones, and within 25% four times in five, though small ones can be far off."}, "notes": ["The gradients are for atoms at rest. Vzz is the tensor's principal value of largest size. A coupling is the size of eQVzz/h, for the isotope's tabulated quadrupole moment Q (Stone, IAEA, INDC(NDS)-0833, 2021). A site's number counts its element's sites in the structure's order."], "caution": "Some of these results are doubtful; see the notes after them.", "structure": {"cell": {"a": 9.534, "b": 5.671, "c": 12.849, "beta": 111.46}, "sites": [["Ca", "2e", 0.0048, 0.25, 0.4151], ["Ca", "2e", 0.2624, 0.25, -0.0012], ["Ca", "2e", 0.364, 0.25, 0.3469], ["Ca", "2e", 0.3808, 0.25, 0.6475], ["Ca", "2e", 0.6462, 0.25, 0.168], ["Ca", "2e", 0.8179, 0.25, 0.8477], ["Mg", "2e", 0.0738, 0.25, 0.7256], ["Mg", "2e", 0.7389, 0.25, 0.542], ["Mg", "2e", 0.9831, 0.25, 0.1404], ["Ag", "2e", 0.5339, 0.25, 0.9077]], "relaxed_in": "r²SCAN", "starting_structure": "a calculated one from the Alexandria database"}, "values": {"sites": {"Ca1": {"Vzz_1e21_V_per_m2": 0.32, "asymmetry": 0.06, "isotope": "43Ca", "quadrupole_coupling_size_MHz": 0.311, "highest_NQR_line_MHz": 0.067}, "Ca2": {"Vzz_1e21_V_per_m2": -0.38, "asymmetry": 0.35, "isotope": "43Ca", "quadrupole_coupling_size_MHz": 0.371, "highest_NQR_line_MHz": 0.078}, "Ca3": {"Vzz_1e21_V_per_m2": -0.52, "asymmetry": 0.42, "isotope": "43Ca", "quadrupole_coupling_size_MHz": 0.512, "highest_NQR_line_MHz": 0.108}, "Ca4": {"Vzz_1e21_V_per_m2": -0.97, "asymmetry": 1.0, "isotope": "43Ca", "quadrupole_coupling_size_MHz": 0.953, "highest_NQR_line_MHz": 0.182}, "Ca5": {"Vzz_1e21_V_per_m2": -0.65, "asymmetry": 0.25, "isotope": "43Ca", "quadrupole_coupling_size_MHz": 0.643, "highest_NQR_line_MHz": 0.137}, "Ca6": {"Vzz_1e21_V_per_m2": -1.07, "asymmetry": 0.28, "isotope": "43Ca", "quadrupole_coupling_size_MHz": 1.05, "highest_NQR_line_MHz": 0.224}, "Mg1": {"Vzz_1e21_V_per_m2": 0.47, "asymmetry": 0.37, "Vzz_axis": "along a", "isotope": "25Mg", "quadrupole_coupling_size_MHz": 2.27, "highest_NQR_line_MHz": 0.663}, "Mg2": {"Vzz_1e21_V_per_m2": 0.09, "asymmetry": 0.04, "Vzz_axis": "at 59° to its shortest bond (to Mg)", "isotope": "25Mg", "quadrupole_coupling_size_MHz": 0.419, "highest_NQR_line_MHz": 0.126}, "Mg3": {"Vzz_1e21_V_per_m2": 0.52, "asymmetry": 0.36, "Vzz_axis": "at 78° to its shortest bond (to Ca)", "isotope": "25Mg", "quadrupole_coupling_size_MHz": 2.52, "highest_NQR_line_MHz": 0.736}, "Ag": {"Vzz_1e21_V_per_m2": -3.48, "asymmetry": 0.22}}}, "ground_state": {"method": "r²SCAN", "program": "dft", "energy_above_hull_meV_per_atom": 53, "magnetic_order": "none"}, "notes_on_the_results": {"notes": ["At Mg2, a coarser mesh of k-points changes the gradient by 15%.", "At Ca1, Ca2, Ca3, Ca4, Ca5, Ca6 and Ag, a coarser mesh of k-points may change the gradient by up to a quarter, or by 0.04 × 10²¹ V/m² where it is small.", "Where the asymmetry is near 1, Vzz's sign and axis say little."]}, "run_times": {"this_property": ["r²SCAN single point with electric field gradients, 2 runs (20 atoms): 25 s (320 k-points) and 34 s (144 k-points) on 16 vCPUs."]}}